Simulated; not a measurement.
{"formula": "LiFeSi2O6", "space_group": "P2_1/c", "property": "phonon spectrum", "method": {"name": "harmonic phonons by finite displacements in r²SCAN+U", "program": "The DFT code for the forces and phonopy 4.13 for the interpolation, with our own scripts for the force constants and sums", "known_error": "In our tests of r²SCAN on magnetic insulators, mostly with a U, the highest optical frequency at Γ, without any longitudinal shift, was typically 1% from the measured one and at worst 35% (17 crystals), and the entropy, which lacks the spins' part, up to 22% too low (4)."}, "notes": ["The force constants are from frozen waves at 8 distinct wavevectors, on a superlattice that is at least 10 Å across.", "The LO–TO splitting is from Born charges and ε∞ found by perturbation theory with PBEsol+U, on the crystal as relaxed in PBEsol+U, with a U of 3.5 eV on Fe, so the longitudinal modes and the highest frequency are less sure than the rest.", "The optical frequencies at Γ are without the shift of the longitudinal modes.", "The sums over the modes are given whether or not the crystal survives to each temperature, and leave out anharmonicity, thermal expansion and the spins' part.", "An instability between the calculated wavevectors could be missed, as could a weak one to a uniform strain.", "The Debye temperature is that of a Debye spectrum with the same mean frequency, and can lie far from the usual one, which rests on the sound waves.", "The dispersion's lines are in the reciprocal axes of the conventional cell, and run from Γ up to the wave that doubles the primitive cell. A point with * is interpolated, which is least sure for the lowest branches, and can make a real mode imaginary. At ζ = 0 the longitudinal modes have their shift for that direction. Only the lowest and the highest modes are listed, and … stands for the rest.", "Wavevectors q are in the reciprocal axes of the conventional cell.", "The remaining notes are on the crystal's structure and ground state.", "In our tests on oxides, the gap in r²SCAN with a U missed measured ones by 0.5 eV on average, and was about as often too wide as too narrow.", "r²SCAN+U can choose the wrong magnetic order, or give one to a crystal that really has none."], "values": {"has_imaginary_modes": false, "highest_frequency_cm-1": 1154, "optical_frequencies_at_gamma_cm-1": [70, 85, 108, 124, 130, 132, 140, 140, 159, 162, 169, 169, 176, 181, 184, 195, 205, 211, 220, 221, 226, 230, 238, 241, 248, 256, 256, 269, 270, 280, 283, 286, 292, 298, 301, 304, 306, 306, 307, 309, 312, 316, 317, 327, 331, 332, 348, 352, 352, 353, 359, 360, 363, 369, 375, 377, 380, 388, 389, 393, 394, 408, 412, 412, 434, 438, 439, 443, 444, 461, 468, 484, 486, 494, 510, 518, 525, 530, 535, 538, 546, 552, 554, 571, 586, 639, 662, 680, 680, 773, 780, 785, 793, 844, 848, 861, 865, 867, 881, 930, 956, 972, 980, 987, 996, 997, 1007, 1013, 1015, 1017, 1023, 1036, 1060, 1072, 1076, 1094, 1126], "highest_longitudinal_frequency_at_gamma_cm-1": 1154, "frequencies_at_zone_boundary_cm-1": {"q = (1/2, 0, 0)": [67, 69, 72, 73, 97, 105, 125, 130, 134, 135, 137, 147, 149, 150, 167, 169, 186, 191, 192, 200, 204, 208, 216, 218, 238, 240, 250, 258, 260, 264, 266, 270, 272, 287, 290, 290, 298, 303, 304, 304, 306, 308, 314, 314, 315, 316, 335, 338, 340, 344, 346, 355, 356, 360, 366, 371, 371, 379, 384, 387, 387, 388, 390, 402, 410, 412, 426, 426, 429, 439, 440, 452, 466, 470, 483, 486, 494, 513, 520, 520, 536, 541, 541, 544, 548, 550, 572, 585, 656, 656, 680, 684, 774, 779, 786, 792, 846, 847, 862, 863, 904, 912, 961, 964, 965, 973, 996, 1000, 1002, 1004, 1014, 1016, 1020, 1030, 1059, 1074, 1079, 1091, 1101, 1114], "q = (0, 1/2, 0)": [73, 73, 84, 84, 113, 113, 120, 120, 128, 128, 136, 136, 159, 159, 167, 167, 187, 187, 199, 199, 209, 209, 221, 221, 226, 226, 237, 237, 271, 271, 280, 280, 282, 282, 292, 292, 300, 300, 300, 300, 313, 313, 317, 317, 321, 321, 327, 327, 335, 335, 353, 353, 358, 358, 368, 368, 370, 370, 381, 381, 390, 390, 395, 395, 397, 397, 427, 427, 446, 446, 464, 464, 468, 468, 474, 474, 513, 513, 521, 521, 538, 538, 550, 550, 559, 559, 574, 574, 652, 652, 680, 680, 780, 780, 787, 787, 850, 850, 863, 863, 871, 871, 948, 948, 968, 968, 991, 991, 1010, 1010, 1016, 1016, 1030, 1030, 1057, 1057, 1076, 1076, 1151, 1151], "q = (1/2, 1/2, 0)": [86, 86, 96, 96, 106, 106, 110, 110, 132, 132, 136, 136, 147, 147, 180, 180, 184, 184, 196, 196, 215, 215, 221, 221, 231, 231, 241, 241, 261, 261, 272, 272, 283, 283, 292, 292, 294, 294, 303, 303, 313, 313, 317, 317, 320, 320, 332, 332, 346, 346, 353, 353, 358, 358, 362, 362, 374, 374, 379, 379, 382, 382, 398, 398, 401, 401, 426, 426, 432, 432, 461, 461, 468, 468, 474, 474, 515, 515, 522, 522, 531, 531, 554, 554, 560, 560, 573, 573, 649, 649, 681, 681, 780, 780, 787, 787, 846, 846, 861, 861, 917, 917, 929, 929, 965, 965, 986, 986, 1014, 1014, 1017, 1017, 1039, 1039, 1053, 1053, 1078, 1078, 1136, 1136], "q = (0, 1/2, 1/2)": [98, 98, 100, 100, 133, 133, 144, 144, 154, 154, 169, 169, 183, 183, 199, 199, 206, 206, 209, 209, 229, 229, 234, 234, 248, 248, 257, 257, 268, 268, 275, 275, 284, 284, 284, 284, 297, 297, 302, 302, 306, 306, 309, 309, 309, 309, 321, 321, 337, 337, 348, 348, 350, 350, 359, 359, 369, 369, 375, 375, 377, 377, 401, 401, 420, 420, 426, 426, 447, 447, 449, 449, 477, 477, 483, 483, 492, 492, 516, 516, 544, 544, 554, 554, 566, 566, 576, 576, 691, 691, 696, 696, 720, 720, 721, 721, 859, 859, 864, 864, 903, 903, 904, 904, 967, 967, 978, 978, 1012, 1012, 1030, 1030, 1073, 1073, 1076, 1076, 1100, 1100, 1100, 1100], "q = (1/2, 1/2, 1/2)": [103, 103, 109, 109, 136, 136, 143, 143, 151, 151, 152, 152, 180, 180, 183, 183, 204, 204, 212, 212, 247, 247, 247, 247, 251, 251, 255, 255, 273, 273, 278, 278, 284, 284, 285, 285, 295, 295, 295, 295, 300, 300, 312, 312, 317, 317, 319, 319, 330, 330, 339, 339, 356, 356, 361, 361, 366, 366, 370, 370, 386, 386, 386, 386, 427, 427, 432, 432, 443, 443, 449, 449, 480, 480, 483, 483, 500, 500, 504, 504, 554, 554, 555, 555, 566, 566, 568, 568, 693, 693, 696, 696, 717, 717, 718, 718, 869, 869, 870, 870, 897, 897, 898, 898, 972, 972, 975, 975, 1019, 1019, 1023, 1023, 1074, 1074, 1079, 1079, 1095, 1095, 1100, 1100], "q = (1/2, 0, 1/2)": [115, 115, 116, 116, 136, 136, 145, 145, 158, 158, 164, 164, 180, 180, 191, 191, 197, 197, 211, 211, 235, 235, 244, 244, 248, 248, 253, 253, 262, 262, 272, 272, 280, 280, 284, 284, 294, 294, 302, 302, 306, 306, 312, 312, 315, 315, 320, 320, 327, 327, 334, 334, 349, 349, 355, 355, 363, 363, 381, 381, 392, 392, 409, 409, 421, 421, 434, 434, 440, 440, 450, 450, 470, 470, 478, 478, 506, 506, 510, 510, 551, 551, 558, 558, 560, 560, 580, 580, 679, 679, 699, 699, 714, 714, 727, 727, 867, 867, 874, 874, 895, 895, 901, 901, 967, 967, 980, 980, 1000, 1000, 1040, 1040, 1068, 1068, 1081, 1081, 1090, 1090, 1108, 1108], "q = (0, 0, 1/2)": [119, 119, 126, 126, 133, 133, 144, 144, 156, 156, 171, 171, 180, 180, 186, 186, 204, 204, 210, 210, 231, 231, 238, 238, 248, 248, 253, 253, 260, 260, 264, 264, 273, 273, 285, 285, 294, 294, 297, 297, 306, 306, 315, 315, 316, 316, 328, 328, 331, 331, 344, 344, 353, 353, 355, 355, 364, 364, 372, 372, 396, 396, 407, 407, 426, 426, 427, 427, 433, 433, 457, 457, 464, 464, 476, 476, 512, 512, 519, 519, 544, 544, 549, 549, 564, 564, 586, 586, 677, 677, 699, 699, 722, 722, 726, 726, 861, 861, 863, 863, 903, 903, 905, 905, 964, 964, 978, 978, 1009, 1009, 1034, 1034, 1067, 1067, 1083, 1083, 1088, 1088, 1111, 1111]}, "dispersion_cm-1": {"(ζ, 0, 0)": {"ζ = 0": [0, 0, 0, 70, 85, 108, 124, 130, 132, 140, 140, 159, 162, 169, 169, 176, 181, "…", 1072, 1074, 1076, 1094, 1126], "ζ = 1/4*": [39, 41, 67, 79, 84, 104, 116, 127, 131, 140, 145, 155, 157, 159, 167, "…", 1073, 1077, 1086, 1093, 1122], "ζ = 1/2": [67, 69, 72, 73, 97, 105, 125, 130, 134, 135, 137, 147, 149, 150, 167, "…", 1074, 1079, 1091, 1101, 1114]}, "(0, ζ, 0)": {"ζ = 0": [0, 0, 0, 70, 85, 108, 124, 130, 132, 140, 140, 159, 162, 169, 169, 176, 184, "…", 1070, 1072, 1094, 1126, 1154], "ζ = 1/4*": [43, 45, 65, 76, 93, 112, 122, 126, 132, 134, 143, 145, 159, 163, 173, "…", 1069, 1072, 1083, 1139, 1154], "ζ = 1/2": [73, 73, 84, 84, 113, 113, 120, 120, 128, 128, 136, 136, 159, 159, 167, 167, 187, 187, 199, 199, 209, 209, 221, 221, 226, 226, 237, 237, 271, 271, "…", 1016, 1016, 1030, 1030, 1057, 1057, 1076, 1076, 1151, 1151]}, "(0, 0, ζ)": {"ζ = 0": [0, 0, 0, 70, 85, 108, 124, 131, 132, 140, 140, 159, 162, 169, 171, 176, 181, "…", 1072, 1076, 1094, 1109, 1128], "ζ = 1/4*": [65, 69, 90, 105, 132, 141, 146, 146, 154, 159, 169, 169, 175, 177, 183, "…", 1074, 1088, 1091, 1102, 1116], "ζ = 1/2": [119, 119, 126, 126, 133, 133, 144, 144, 156, 156, 171, 171, 180, 180, 186, 186, 204, 204, 210, 210, 231, 231, 238, 238, 248, 248, 253, 253, 260, 260, "…", 1034, 1034, 1067, 1067, 1083, 1083, 1088, 1088, 1111, 1111]}}, "density_of_states": {"bin_width_cm-1": 100, "percent_of_modes": [2, 13, 17, 20, 11, 10, 3, 4, 5, 5, 8, 1]}, "mean_frequency_cm-1": 483, "mean_frequency_by_element_cm-1": {"Li": 324, "Fe": 256, "Si": 590, "O": 512}, "debye_temperature_of_the_mean_frequency_K": 927, "widest_gap_cm-1": 51, "branch_groups": [{"branches": 88, "range_cm-1": [0, 590], "kinetic_energy_percent": {"O": 58, "Si": 15, "Fe": 13, "Li": 14}}, {"branches": 8, "range_cm-1": [639, 793], "kinetic_energy_percent": {"Si": 53, "O": 45}}, {"branches": 24, "range_cm-1": [844, 1154], "kinetic_energy_percent": {"O": 71, "Si": 29}}], "zero_point_energy_meV_per_atom": 89.8, "vibrational_free_energy_meV_per_atom": {"50 K": 90, "100 K": 89, "200 K": 83, "298 K": 71, "600 K": 4, "1000 K": -138}, "vibrational_entropy_J_per_K_mol_atoms": {"50 K": 0.5, "100 K": 2.6, "200 K": 8.7, "298 K": 14.4, "600 K": 27.9, "1000 K": 39.6}, "isochoric_heat_capacity_J_per_K_mol_atoms": {"50 K": 1.4, "100 K": 5.4, "200 K": 12.3, "298 K": 16.4, "600 K": 21.8, "1000 K": 23.7}, "isochoric_specific_heat_at_298_K_J_per_g_K": 0.763, "mean_on_site_force_constant_N_per_m": {"Li": 46, "Fe": 274, "Si": 735, "O": 333}, "rms_displacement_along_one_axis_at_298_K_Å": {"Li": 0.122, "Fe": 0.067, "Si": 0.064, "O": 0.084}, "rms_displacement_along_one_axis_at_0_K_Å": {"Li": 0.09, "Fe": 0.039, "Si": 0.04, "O": 0.056}, "rms_displacement_by_axis_at_298_K_Å": {"Li": {"a": 0.128, "b": 0.125, "c": 0.111}, "Fe": {"a": 0.066, "b": 0.068, "c": 0.064}, "Si": {"a": 0.061, "b": 0.069, "c": 0.061}, "O": {"a": 0.08, "b": 0.091, "c": 0.081}}}, "structure": {"cell": {"a": 9.27, "b": 8.715, "c": 5.267, "beta": 102.19}, "sites": [["Li", "4e", 0.249, 0.002, 0.0143], ["Fe", "4e", 0.2502, 0.6467, 0.016], ["Si", "4e", 0.0484, 0.1612, 0.2684], ["Si", "4e", 0.4508, 0.1617, 0.7029], ["O", "4e", 0.1087, 0.2336, 0.0245], ["O", "4e", 0.1167, 0.5081, 0.8016], ["O", "4e", 0.1321, 0.6666, 0.2975], ["O", "4e", 0.3682, 0.6647, 0.733], ["O", "4e", 0.3762, 0.5014, 0.2348], ["O", "4e", 0.3957, 0.2206, 0.4042]], "relaxed_in": "r²SCAN+U (U = 2.5 eV on Fe)", "starting_structure": "a measured one from the Crystallography Open Database"}, "ground_state": {"method": "r²SCAN+U", "program": "dft", "energy_above_hull_meV_per_atom": 0, "magnetic_order": "antiferromagnetic"}, "notes_on_the_results": {"notes": ["The zone's boundary is listed only where a wave doubles the cell. The softest mode there has 51% of its kinetic energy on O, 27% on Fe and 18% on Si, and moves the atoms mostly along c. O moves furthest.", "The forces are those of its calculated antiferromagnetic order at 0 K."]}, "run_times": {"this_property": ["r²SCAN+U single point, 271 runs (spin-polarised): from 24 s (40 atoms, 48 k-points) to 3.3 min (80 atoms, 24 k-points) on 16 vCPUs, summing to 6.7 h.", "PBEsol+U single point (40 atoms, 24 k-points, spin-polarised): 54 s on 4 vCPUs (Intel Xeon).", "PBEsol+U single point (40 atoms, 96 k-points, spin-polarised): 55 s on 16 vCPUs (Intel Xeon).", "PBEsol+U relaxation (40 atoms, 24 k-points, spin-polarised, 7 steps): 36 s on 16 vCPUs (Intel Xeon).", "PBEsol+U single point with band energies, 3 runs (40 atoms, 96 k-points, spin-polarised): from 70 s (bands at 10 k-points) to 2.5 min (bands at 67 k-points) on 16 vCPUs (Intel Xeon), summing to 6.0 min.", "PBEsol+U DFPT permittivity and Born charges with their ground state (40 atoms, 45 k-points, further k-points of its own for the field's response, spin-polarised): 2.5 min on 16 vCPUs (Intel Xeon).", "phonopy, phonon spectrum and thermal properties from given force constants (40 atoms): 13 s on 4 vCPUs (AMD EPYC).", "phonopy, phonon density of states from given force constants (40 atoms): 4 s on 4 vCPUs (AMD EPYC).", "phonopy, phonon dispersion from given force constants (40 atoms): 3 s on 4 vCPUs (AMD EPYC).", "Together these used 109 vCPU-hours."]}}